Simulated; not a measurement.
{"formula": "Ba2OF2", "space_group": "P4_2/mcm", "property": "relaxed structure and formation energy", "method": {"name": "r²SCAN", "program": "dft", "known_error": "On oxides and halides in our tests, it missed measured formation enthalpies by 0.07 eV per atom and volumes by 1% on average. Its competing phases and elements may have used any of our builds. Put on one zero, their energies agreed within 0.13 meV per atom in nine of ten, but about one magnetic run in fifty ended in another state."}, "notes": ["The hull is built from a list of measured and predicted phases of these elements, in the same method. Most of those were relaxed by a learned potential and then loosely by DFT, which in a few left the potential's cell as it was.", "The formation energy is relative to bcc Ba, O₂ molecules and F₂ molecules.", "The gap in r²SCAN is typically 20 to 30% too narrow, by our tests."], "structure": {"cell": {"a": 6.295, "c": 6.29}, "sites": [["Ba", "4i", 0.2121, 0.2121, 0], ["O", "2b", 0, 0, 0.25], ["F", "4e", 0, 0.5, 0.25]], "relaxed_in": "r²SCAN", "before_relaxation": {"source": "a calculated one from the Open Quantum Materials Database", "space_group": "P4_2/nmc", "origin_choice": 2, "cell": {"a": 8.747, "c": 6.219}, "sites": [["Ba", "8g", 0.25, 0.0315, 0.0035], ["O", "4d", 0.25, 0.25, 0.2547], ["F", "8f", 0.5024, 0.4976, 0.25]]}}, "values": {"formation_energy_eV_per_atom": -3.514, "energy_above_hull_meV_per_atom": 100, "cohesive_energy_eV_per_atom": 5.25, "band_gap_eV": 2.74, "gap_is_direct": false, "least_direct_gap_eV": 2.84, "density_g_per_cm3": 4.38, "volume_Å3_per_atom": 24.93, "magnetic_order": "none", "dimensions_of_bonding": 3, "is_polar": false, "nearest_neighbours_Å": {"Ba–O": 2.46, "Ba–F": 2.75}, "neighbours": {"Ba": "2 O at 2.46 Å (80° apart) and 4 F at 2.75 Å", "O": "4 Ba at 2.46 Å", "F": "4 Ba at 2.75 Å"}, "shortest_distances_of_other_pairs_Å": {"Ba–Ba": 3.78}, "lowest_mixture_of_other_formulas": [{"formula": "BaF2", "space_group": "Fm-3m", "share_of_atoms": 0.6, "formation_energy_eV_per_atom": -4.183, "structure_is_from": "the Materials Project"}, {"formula": "BaO", "space_group": "Fm-3m", "share_of_atoms": 0.4, "formation_energy_eV_per_atom": -2.759, "structure_is_from": "the Materials Project"}], "energy_above_that_mixture_meV_per_atom": 100}, "notes_on_the_results": {"notes": ["DFT reaches this structure both by itself and after a learned potential has taken the relaxation's first steps. No distortion of lower symmetry was looked for, except any that an order of spins or orbitals brings, so the crystal may be unstable against one.", "The crystal's relaxation began in space group P4_2/nmc with 20 atoms in the primitive cell, and ended within 0.03 Å of the higher symmetry of space group P4_2/mcm.", "Through its 2 O and 4 F, Ba shares edges with 7 Ba, and corners with 4 Ba (Ba–F–Ba 122°).", "Another structure of this formula, one from Alexandria in space group Ibam, lies 25 meV per atom below the crystal. That structure has a formation energy of −3.539 eV per atom and 23.7 Å³ per atom, and is listed with 10 atoms in its primitive cell. On its own mesh of k-points, that structure's gap is 3.3 eV in r²SCAN.", "No moments survive from a start with parallel spins.", "The band gap is indirect, from Z to Γ. The least direct gap lies at Γ."]}, "run_times": {"relaxation_and_ground_state": ["The learned potential PET-MAD, first guess at the structure, which DFT may not use (20 atoms): 16 s on 4 vCPUs (AMD EPYC).", "r²SCAN single point, 4 runs: from 8 s (10 atoms, 150 k-points) to 18 s (20 atoms, 24 k-points, spin-polarised) on 4 vCPUs (AMD EPYC), summing to 51 s.", "r²SCAN relaxation, 3 runs: from 8 s (10 atoms, 36 k-points, 2 steps) to 21 s (20 atoms, 24 k-points, 6 steps) on 4 vCPUs (AMD EPYC), summing to 43 s.", "r²SCAN relaxation (20 atoms, 72 k-points, 2 steps): 8 s on 16 vCPUs (AMD EPYC).", "r²SCAN single point with band energies, 2 runs (10 atoms, 36 k-points): 6 s (bands at 6 k-points) and 9 s (bands at 47 k-points) on 4 vCPUs (AMD EPYC).", "Together these used 10 vCPU-minutes."]}}